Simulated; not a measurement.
{"conductor": "Al (fcc)", "boundary": "Σ21 (541)[-111] symmetric tilt boundary", "disorientation_deg": 21.8, "series": ["The resistance of grain boundaries in Al (fcc): symmetric tilt about [-111]", "The resistance of the Σ21 (541)[-111] symmetric tilt boundary in cubic conductors"], "method": "Landauer transmission at zero bias between two semi-infinite perfect crystals, from plane-wave PAW DFT in our DFT code, in r²SCAN, PBEsol and LAK (the meta-GGA of Lebeda, Aschebrock and Kümmel), all on one structure. The junction's potential comes from a slab of 163 atoms, with about 15 Å or more of each crystal, k-points that span 38 Å or more, a Gaussian smearing of 0.1 eV and no search for lower electronic states. Each crystal's potential comes from a bulk run of its own. The plane waves fade out smoothly around 300 eV in r²SCAN, 300 eV in PBEsol and 570 eV in LAK. The conductance per area, G, is averaged over the electrons' energies at 300 K, with the atoms at rest, and is summed over 935 inequivalent k-points in r²SCAN, which the program refined. With G₁ and G₂ the perfect crystals' ballistic conductances, the specific resistance is 1/G − (1/G₁ + 1/G₂)/2, a formula that takes the arriving electrons' directions to be randomised. 1 fΩ m² is 10⁻¹⁵ Ω m². In r²SCAN, PBEsol and LAK we left out the program's second self-consistent run, at 300 K and on refined k-points.", "structure_found_by": "The clean boundary is flat, ordered and at 0 K. 850 trials on interatomic potentials, ranked by the learned potential PET-MAD, proposed its forms. r²SCAN relaxed the best in a periodic bicrystal, whose boundaries are about 14 Å apart, and this is the lowest that ended soundly, or the simplest that ties with it. It was then set between two perfect crystals at r²SCAN's lattice, which were held at the offset of that bicrystal's grains, and r²SCAN relaxed the 20 Å between them again, in a slab with about 7 Å or more of each.", "tests": "On 15 ordered grain boundaries in 11 conductors, 25 Å of each crystal in the slab changed the resistance by at most 0.5%. Relaxing a region about 10 Å thicker around each of those boundaries changed its resistance by at most 2%. As a second code, SIESTA with TBtrans repeated 200 of our smaller ordered boundaries in PBEsol, on the same structures and by the same formula. Of those, 95 had a guest, and 183 were drawn at random. It gave no result on 2 more. Our DFT code's whole resistance differed from SIESTA's by a median 1.3%, and by at most 20%.", "lab_check": "This method missed its lab check. As a share of what measured polycrystals show for each boundary crossed, which is itself uncertain by up to twofold, the median resistance of clean coincidence boundaries was about 90% in Al, 20% in Cu and 20% in Ni. Against less certain measurements it was about 50% in Au and 80% in Mo. Aluminium's coherent twin resisted 9 times as much as in its one measurement, in each of two programs. Earlier studies by this method missed too, as real boundaries in bulk metals resisted more than the calculated ones.", "results": {"r²SCAN": {"specific_resistance_fOhm_m2": 0.364, "conductance_per_fOhm_m2": 0.917, "perfect_crystal's_ballistic_conductance_per_fOhm_m2": 1.38, "percent_of_channels_reflected": 33.4, "program's_estimate_of_the_k_sum's_error_in_the_conductance_percent": 0.7}, "PBEsol": {"specific_resistance_fOhm_m2": 0.322, "conductance_per_fOhm_m2": 0.9921, "perfect_crystal's_ballistic_conductance_per_fOhm_m2": 1.46, "percent_of_channels_reflected": 32.0, "program's_estimate_of_the_k_sum's_error_in_the_conductance_percent": 0.7}, "LAK": {"specific_resistance_fOhm_m2": 0.374, "conductance_per_fOhm_m2": 0.8962, "perfect_crystal's_ballistic_conductance_per_fOhm_m2": 1.35, "percent_of_channels_reflected": 33.5, "program's_estimate_of_the_k_sum's_error_in_the_conductance_percent": 0.7}}, "range_across_methods_as_percent_of_their_mean": 14.7, "resistivity_that_one_such_boundary_across_a_line_every_10_nm_would_add_uOhm_cm": {"r²SCAN": 3.64, "PBEsol": 3.22, "LAK": 3.74}, "copper_calculated_likewise": {"boundary": "Σ21 (541)[-111] symmetric tilt boundary", "specific_resistance_fOhm_m2": {"r²SCAN": 0.115, "PBEsol": 0.114, "LAK": 0.118}, "this_boundary's_over_that": {"r²SCAN": 3.2, "PBEsol": 2.8, "LAK": 3.2}}, "the_boundary": {"about": "In r²SCAN, for the clean boundary in the periodic bicrystal. A bond joins atoms within 3.41 Å. An atom is disturbed if its neighbours lie, as a root mean square, over a tenth of the shortest bond from their places in either grain.", "lattice_constants_A": [3.995, 3.995, 3.995], "energy_J_m2": 0.603, "excess_volume_A3_per_A2": 0.4, "repeat's_area_A2": 51.7, "the_boundary's_plane_is": "a mirror", "disturbed_atoms_per_nm2": 32.9, "net_bonds_missing_per_nm2": 19.3, "shortest_distances_A": {"bicrystal": {"Al–Al": 2.58}, "bulk": {"Al–Al": 2.82}}}, "its_electrons": {"method": "r²SCAN", "percent_reflected_at_0.15_eV_below_the_Fermi_level_at_it_and_0.15_eV_above": [32, 33, 33]}, "structure": {"repeat_in_the_plane_A": [[6.9189, 0.0, 0.0], [0.0, 7.4733, 0.0]], "lower_crystal": {"fills_the_heights_below_A": 3.742, "vectors_A": [[-6.9189, 0.0, 0.0], [0.0, -7.4733, 0.0], [-2.3063, 1.6014, 0.3082]], "atoms_A": [["Al", 3.459, 3.737, 6.978]]}, "atoms_between_A": [["Al", 5.764, 2.661, 3.913], ["Al", 3.462, 4.263, 4.217], ["Al", 1.155, 5.866, 4.524], ["Al", 5.775, -0.009, 4.842], ["Al", 3.465, 1.59, 5.142], ["Al", 1.155, 3.19, 5.444], ["Al", 5.77, 4.795, 5.752], ["Al", 3.471, 6.399, 6.052], ["Al", 1.163, 0.525, 6.387], ["Al", 5.772, 2.121, 6.694], ["Al", 3.46, 3.724, 6.975], ["Al", 1.157, 5.33, 7.276], ["Al", 5.789, 6.933, 7.637], ["Al", 3.47, 1.052, 7.931], ["Al", 1.152, 2.648, 8.233], ["Al", 5.757, 4.261, 8.515], ["Al", 3.475, 5.879, 8.78], ["Al", 1.171, -0.013, 9.199], ["Al", 5.771, 1.58, 9.501], ["Al", 3.446, 3.165, 9.746], ["Al", 1.141, 4.807, 10.009], ["Al", 5.815, 6.412, 10.486], ["Al", 3.486, 0.523, 10.768], ["Al", 1.137, 2.096, 11.042], ["Al", 5.736, 3.732, 11.267], ["Al", 3.455, 5.362, 11.427], ["Al", 1.234, 6.993, 12.138], ["Al", 5.772, 1.024, 12.414], ["Al", 3.454, 2.64, 12.536], ["Al", 1.137, 4.313, 12.653], ["Al", 6.127, 6.129, 13.957], ["Al", 1.165, 1.71, 13.957], ["Al", 5.791, 3.36, 13.957], ["Al", 3.552, 4.965, 13.957], ["Al", 3.516, 0.176, 13.957], ["Al", 1.137, 4.313, 15.261], ["Al", 3.454, 2.64, 15.378], ["Al", 5.772, 1.024, 15.5], ["Al", 1.234, 6.993, 15.776], ["Al", 3.455, 5.362, 16.487], ["Al", 5.736, 3.732, 16.647], ["Al", 1.137, 2.096, 16.872], ["Al", 3.486, 0.523, 17.146], ["Al", 5.815, 6.412, 17.428], ["Al", 1.141, 4.807, 17.905], ["Al", 3.446, 3.165, 18.167], ["Al", 5.771, 1.58, 18.413], ["Al", 1.171, -0.013, 18.715], ["Al", 3.475, 5.879, 19.133], ["Al", 5.757, 4.261, 19.399], ["Al", 1.152, 2.648, 19.681], ["Al", 3.47, 1.052, 19.983], ["Al", 5.789, 6.933, 20.277], ["Al", 1.157, 5.33, 20.638], ["Al", 3.46, 3.724, 20.939], ["Al", 5.772, 2.121, 21.22], ["Al", 1.163, 0.525, 21.526], ["Al", 3.471, 6.399, 21.862], ["Al", 5.77, 4.795, 22.162], ["Al", 1.155, 3.19, 22.469], ["Al", 3.465, 1.59, 22.772], ["Al", 5.775, -0.009, 23.071], ["Al", 1.155, 5.866, 23.39], ["Al", 3.462, 4.263, 23.697], ["Al", 5.764, 2.661, 24.0]], "upper_crystal": {"fills_the_heights_above_A": 24.171, "vectors_A": [[6.9189, 0.0, 0.0], [0.0, 7.4733, 0.0], [2.3063, -1.6014, 0.3082]], "atoms_A": [["Al", 3.459, 3.737, 20.935]]}}, "run_times": ["r²SCAN relaxation between two leads, in our DFT code (111 atoms): 58 s on 32 vCPUs (AMD EPYC 9755).", "r²SCAN transmission in our DFT code (163 atoms): 86 s on one H100.", "PBEsol transmission in our DFT code (163 atoms): 86 s on one H100.", "LAK transmission in our DFT code (163 atoms): 148 s on one H100."]}